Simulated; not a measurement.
{"formula": "Ta2GaSb3", "space_group": "P-4m2", "property": "electric field gradients and quadrupole couplings", "method": {"name": "r²SCAN", "program": "dft", "known_error": "In our tests on 74 crystals, 83 quadrupole couplings of various elements lay typically 10% from the measured ones, and within 25% four times in five, though small ones can be far off."}, "notes": ["The gradients are for atoms at rest. Vzz is the tensor's principal value of largest size. A coupling is the size of eQVzz/h, for the isotope's tabulated quadrupole moment Q (Stone, IAEA, INDC(NDS)-0833, 2021). A site's number counts its element's sites in the structure's order.", "Spin–orbit coupling is left out, which can move the gradients at and beside Ta and Sb. In our tests it moved some heavy elements' by next to nothing, and Bi's in Bi₂Se₃ by over half."], "caution": "Some of these results are doubtful; see the notes after them.", "structure": {"cell": {"a": 3.84, "c": 8.289}, "sites": [["Ta", "2g", 0, 0.5, 0.2553], ["Ga", "1a", 0, 0, 0], ["Sb", "1b", 0.5, 0.5, 0], ["Sb", "2g", 0, 0.5, 0.6122]], "relaxed_in": "r²SCAN", "starting_structure": "a calculated one from the Alexandria database"}, "values": {"sites": {"Ta": {"Vzz_1e21_V_per_m2": -21.6, "asymmetry": 0.39, "isotope": "181Ta", "quadrupole_coupling_size_MHz": 1654, "highest_NQR_line_MHz": 349}, "Ga": {"Vzz_1e21_V_per_m2": -9.92, "asymmetry": 0.0, "isotope": "69Ga", "quadrupole_coupling_size_MHz": 41.0, "highest_NQR_line_MHz": 20.5}, "Sb1": {"Vzz_1e21_V_per_m2": -16.7, "asymmetry": 0.0, "Vzz_axis": "along c", "isotope": "121Sb", "quadrupole_coupling_size_MHz": 219, "highest_NQR_line_MHz": 65.6}, "Sb2": {"Vzz_1e21_V_per_m2": 1.11, "asymmetry": 0.16, "Vzz_axis": "at right angles to c", "isotope": "121Sb", "quadrupole_coupling_size_MHz": 14.6, "highest_NQR_line_MHz": 4.35}}}, "ground_state": {"method": "r²SCAN", "program": "dft", "energy_above_hull_meV_per_atom": 91, "magnetic_order": "none"}, "notes_on_the_results": {"notes": ["By Löwdin's projections, Sb1's p orbital along the axis of Vzz holds 1.24 electrons, and the two across it 1.02 each on average; Sb2's p orbital along the axis of Vzz holds 1.14 electrons, and the two across it 1.14 each on average. These counts move charge from anions to cations, so they compare only between sites with like neighbours, and to about 0.03 electron. In our tests such counts followed large changes of a gradient, but not always those of about 10%.", "At Ta and Ga, a coarser mesh of k-points may change the gradient by up to a quarter, or by 0.04 × 10²¹ V/m² where it is small."]}, "run_times": {"this_property": ["r²SCAN single point with electric field gradients (6 atoms, 3,150 k-points): 10 s on 16 vCPUs (AMD EPYC).", "r²SCAN single point with electric field gradients (6 atoms, 1,568 k-points): 39 s on 4 vCPUs (Intel Xeon).", "r²SCAN single point (6 atoms, 726 k-points): 41 s on 4 vCPUs (Intel Xeon).", "Together these used 8.0 vCPU-minutes."]}}